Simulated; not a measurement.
{"material": "amorphous SiO₂/largely crystalline HfO₂ with an oxide layer of 75% Li and 25% Al", "family": "dipole layers between amorphous silica and largely crystalline hafnia", "design": {"dopant": "Al", "codopant": "Li", "share": 75}, "added_cations_1e14_per_cm2": {"Al": 1.81, "Li": 5.44}, "method": "Learned potentials made this structure. NEP89 quenched the two films, and PET-MAD relaxed them, and then, with every mass set to 25 u, melted the middle of the stack at 5000 K, held it at 3200 K for 4.5 ps, cooled it to 1400 K in 9 ps and then to 100 K, and relaxed it. r²SCAN at 500 eV (PAW, Γ point, dipole correction) then relaxed it for up to 12 steps, towards 0.12 eV/Å. Atoms tagged 0 stayed where the potentials put them, and those tagged 2 moved as one body. The undoped stacks' and crystalline oxides' values were calculated beforehand in the DFT code, with the same PAW files. A threshold shift is the vacuum step of a blank, which is the same stack with a layer of HfO₂, less this stack's.", "check_against_measurements": "This method missed its check: for six elements, differences between mean shifts were 0.32 V off, where 0.25 was allowed and predicting no change gives 0.44. That supports a large change's direction, and not its size. The other quantities are unchecked. Measured with Al alone, in other stacks: +40 mV for each 10¹⁴/cm² (Suarez-Segovia et al., IEEE Electron Device Letters), and +0.12 V for 0.56 nm of its oxide (Zheng et al., IEEE Transactions on Electron Devices, 2022). No measured shift was compared for Li.", "limits": "There is no silicon channel, gate metal or fixed charge, and the layer was put at the interface by hand. The potentials have no explicit long-range electrostatics. PET-MAD's energies favour large dipoles more than r²SCAN's do, so it probably exaggerates differences between layers. The slab's free faces can set its gap. The melt's height is fixed by an assumed volume for each oxide, which the added thickness mostly repeats.", "note": "This is one small glass. Its step scatters from glass to glass by 0.6 to 1.2 V, depending on the layer, so only the mean of many is a prediction. A state's shares are as the DFT code divides it among the atoms, and another division would give other shares.", "zero_of_the_shifts": "The blank only adds HfO₂ to HfO₂, which should shift nothing, yet its vacuum step lies 0.26 ± 0.05 V from that of the stack with no layer, for an unknown cause. So the zero of these shifts is unsure by about that much, and those from the blank were mostly more negative than the measured ones.", "threshold_shift_of_all_cells_V": {"mean": -0.633, "standard_error": 0.081, "cells": 126, "mean_from_the_stack_with_no_layer": -0.372}, "r2SCAN": {"vacuum_step_hafnia_less_silica_eV": -1.055, "slab_gap_eV": 4.567, "highest_filled_state_shares": {"Si": 0.0, "O": 0.95, "Hf": 0.04, "Li": 0.0, "Al": 0.01}, "lowest_empty_state_shares": {"Si": 0.0, "O": 0.4, "Hf": 0.6, "Li": 0.0, "Al": 0.0}, "threshold_shift_V": -0.877, "largest_force_left_eV_per_angstrom": 0.097, "dopants": {"Al": {"effective_coordination_number": 3.94, "oxygen_bond_angstrom": 1.771, "share_of_its_oxygens_on_Si": 0.62, "share_of_its_oxygens_on_Hf": 0.5}, "Li": {"effective_coordination_number": 3.0, "oxygen_bond_angstrom": 1.958, "share_of_its_oxygens_on_Si": 0.47, "share_of_its_oxygens_on_Hf": 0.67}}, "Si_O_Si_bridges": 43, "oxygens_on_one_Si": 10, "O_O_bonds": 0}, "structure_from_the_learned_potentials": {"cell_angstrom": [10.5, 10.5, 28.0], "elements": "Si O O O O Si Si O O O Si O Si O O Si Si O Si Si O O O O O O O Si O O Si O O O O O O O Si O Si Si O O Si O Si O O O O Si O O O O Si O O O Si O O Si O O Si O O Si Si Si O Hf Hf O O O O O O O O Hf O Hf O O O O O Hf O Hf O Hf O O O O O Hf Hf O O Hf Hf O O O O O Hf Hf O O O O Hf Hf O O O O Hf Hf O O O O Hf Hf O O Hf Hf O Hf Hf O O O Hf O Li O O Al O Al O Li Li O Li Li Li O", "tags": "00000101101101110010101010110010110000110110010101101101111000011010010022122212111111222121212112212111221211122211112212211211122222211221221111111111111111", "positions_angstrom": [[2.89, 8.423, 6.03], [7.888, 6.806, 6.378], [8.286, 2.009, 7.356], [9.665, 8.575, 5.882], [4.387, 8.602, 5.455], [0.922, 9.722, 12.588], [6.776, 9.222, 8.911], [3.338, 3.57, 11.102], [8.999, 3.86, 12.319], [8.072, 8.752, 8.048], [10.454, 6.222, 15.256], [10.181, 4.894, 14.472], [1.938, 3.24, 7.097], [6.977, 0.226, 9.478], [1.605, 6.597, 15.254], [7.876, 4.588, 9.473], [1.843, 8.073, 8.571], [3.144, 2.26, 6.617], [6.695, 5.58, 12.311], [1.388, 6.0, 6.572], [6.317, 1.968, 11.174], [4.971, 0.527, 5.865], [1.784, 8.282, 12.636], [1.742, 9.541, 5.673], [5.034, 1.287, 13.568], [8.966, 5.626, 8.566], [7.311, 5.33, 10.787], [9.765, 3.22, 11.151], [0.643, 9.047, 8.03], [0.4, 2.81, 6.793], [0.369, 0.858, 10.311], [2.182, 4.626, 6.334], [4.302, 8.226, 11.874], [8.908, 3.406, 9.795], [7.006, 9.18, 5.62], [5.868, 2.868, 6.309], [1.496, 6.551, 8.103], [10.315, 5.756, 6.274], [2.807, 7.648, 11.552], [6.328, 8.276, 10.13], [8.16, 8.385, 6.453], [5.609, 0.81, 12.156], [6.979, 0.971, 16.421], [10.125, 0.452, 6.402], [8.85, 5.644, 6.943], [1.876, 1.546, 10.322], [0.329, 9.528, 6.492], [2.337, 8.134, 10.085], [4.987, 1.571, 8.368], [9.941, 1.619, 11.396], [2.8, 6.057, 11.637], [9.874, 1.693, 7.374], [0.585, 9.892, 10.919], [6.371, 9.851, 12.333], [2.157, 7.042, 5.595], [6.717, 7.232, 12.484], [5.913, 8.406, 11.707], [0.749, 3.853, 10.944], [10.074, 9.7, 13.406], [5.635, 9.435, 7.785], [4.702, 1.822, 6.776], [6.578, 3.609, 8.67], [3.113, 8.473, 7.647], [3.604, 4.762, 12.206], [2.013, 0.342, 12.958], [1.97, 3.516, 8.682], [2.029, 3.179, 10.243], [10.328, 1.296, 8.859], [8.047, 4.34, 6.479], [5.725, 1.223, 9.78], [7.188, 3.207, 7.201], [5.518, 9.542, 6.171], [3.412, 2.126, 20.718], [10.411, 0.655, 22.111], [1.661, 7.405, 17.432], [6.908, 2.125, 20.722], [5.157, 4.613, 22.488], [5.163, 7.054, 22.538], [5.169, 8.728, 18.777], [5.164, 9.862, 22.484], [1.82, 0.743, 18.387], [3.71, 6.57, 17.744], [7.381, 3.825, 16.6], [3.414, 9.964, 18.435], [3.169, 1.483, 15.824], [10.346, 4.727, 18.446], [10.409, 4.653, 20.53], [10.406, 7.377, 20.725], [10.417, 9.904, 20.526], [6.614, 6.328, 17.086], [1.664, 9.86, 22.482], [5.103, 7.729, 16.681], [3.409, 4.654, 20.532], [3.302, 4.768, 18.423], [10.41, 2.128, 20.724], [7.025, 4.71, 18.335], [1.675, 8.736, 18.96], [3.41, 7.374, 20.728], [8.658, 4.613, 22.486], [8.657, 5.991, 18.633], [6.914, 7.373, 20.719], [1.634, 2.235, 16.993], [8.608, 7.494, 17.25], [8.821, 2.405, 14.745], [1.664, 1.801, 22.534], [3.412, 0.655, 22.109], [5.095, 0.74, 15.657], [8.656, 7.057, 22.545], [7.053, 8.776, 16.817], [4.4, 6.5, 15.209], [8.643, 3.43, 18.86], [3.416, 9.899, 20.527], [6.91, 5.907, 22.115], [8.658, 3.243, 21.013], [4.958, 0.577, 17.794], [1.529, 5.92, 18.775], [10.451, 8.628, 17.097], [8.64, 0.763, 18.361], [6.909, 0.657, 22.113], [8.659, 8.493, 21.01], [4.616, 0.448, 10.809], [1.657, 4.609, 22.486], [8.664, 9.866, 22.478], [5.147, 3.922, 18.768], [8.669, 2.225, 16.75], [1.659, 8.49, 21.01], [8.611, 8.784, 18.865], [4.979, 9.355, 15.295], [2.774, 4.21, 16.507], [5.158, 1.806, 22.541], [5.159, 3.245, 21.013], [5.163, 8.491, 21.011], [1.654, 7.052, 22.54], [6.91, 9.903, 20.53], [10.405, 5.905, 22.116], [6.907, 10.176, 18.232], [1.72, 3.368, 18.822], [1.661, 3.243, 21.01], [3.407, 5.905, 22.118], [9.213, 7.272, 15.141], [8.658, 1.806, 22.54], [6.911, 4.651, 20.531], [10.413, 10.203, 18.316], [0.025, 0.976, 16.638], [2.873, 0.336, 11.287], [7.287, 5.002, 13.71], [5.172, 5.083, 12.176], [3.024, 5.369, 15.147], [3.083, 8.799, 16.803], [8.771, 3.981, 13.991], [10.44, 3.44, 16.917], [6.458, 5.196, 15.44], [9.701, 0.935, 13.996], [10.391, 6.124, 16.912], [2.928, 1.656, 13.885], [8.798, 8.48, 13.828], [3.275, 8.562, 14.672], [3.091, 4.392, 13.681]]}, "structure_after_r2SCAN": {"cell_angstrom": [10.5, 10.5, 28.0], "elements": "Si O O O O Si Si O O O Si O Si O O Si Si O Si Si O O O O O O O Si O O Si O O O O O O O Si O Si Si O O Si O Si O O O O Si O O O O Si O O O Si O O Si O O Si O O Si Si Si O Hf Hf O O O O O O O O Hf O Hf O O O O O Hf O Hf O Hf O O O O O Hf Hf O O Hf Hf O O O O O Hf Hf O O O O Hf Hf O O O O Hf Hf O O O O Hf Hf O O Hf Hf O Hf Hf O O O Hf O Li O O Al O Al O Li Li O Li Li Li O", "tags": "00000101101101110010101010110010110000110110010101101101111000011010010022122212111111222121212112212111221211122211112212211211122222211221221111111111111111", "positions_angstrom": [[2.89, 8.423, 6.03], [7.888, 6.806, 6.378], [8.286, 2.009, 7.356], [9.665, 8.575, 5.882], [4.387, 8.602, 5.455], [0.847, 9.686, 12.578], [6.776, 9.222, 8.911], [3.326, 3.558, 11.04], [8.879, 3.862, 12.231], [8.072, 8.752, 8.048], [10.272, 6.239, 15.048], [10.032, 4.866, 14.337], [1.938, 3.24, 7.097], [6.989, 0.232, 9.461], [1.424, 6.588, 15.076], [7.868, 4.593, 9.456], [1.843, 8.073, 8.571], [3.144, 2.26, 6.617], [6.62, 5.624, 12.231], [1.388, 6.0, 6.572], [6.3, 1.99, 11.134], [4.971, 0.527, 5.865], [1.606, 8.206, 12.567], [1.742, 9.541, 5.673], [4.922, 1.438, 13.462], [8.966, 5.626, 8.566], [7.273, 5.377, 10.726], [9.718, 3.211, 11.128], [0.643, 9.047, 8.03], [0.4, 2.81, 6.793], [0.331, 0.86, 10.319], [2.182, 4.626, 6.334], [4.21, 8.26, 11.859], [8.908, 3.411, 9.744], [7.006, 9.18, 5.62], [5.868, 2.868, 6.309], [1.496, 6.551, 8.103], [10.315, 5.756, 6.274], [2.726, 7.648, 11.552], [6.271, 8.316, 10.133], [8.16, 8.385, 6.453], [5.555, 0.865, 12.118], [6.783, 1.032, 16.307], [10.125, 0.452, 6.402], [8.85, 5.644, 6.943], [1.852, 1.524, 10.353], [0.329, 9.528, 6.492], [2.32, 8.175, 10.076], [4.987, 1.571, 8.368], [9.896, 1.62, 11.382], [2.726, 6.053, 11.565], [9.874, 1.693, 7.374], [0.527, 9.894, 10.923], [6.275, 9.89, 12.348], [2.157, 7.042, 5.595], [6.642, 7.271, 12.45], [5.816, 8.45, 11.702], [0.72, 3.823, 10.951], [10.026, 9.74, 13.431], [5.635, 9.435, 7.785], [4.702, 1.822, 6.776], [6.578, 3.609, 8.67], [3.113, 8.473, 7.647], [3.55, 4.77, 12.119], [2.044, 0.203, 12.994], [1.97, 3.516, 8.682], [1.994, 3.154, 10.235], [10.328, 1.296, 8.859], [8.047, 4.34, 6.479], [5.731, 1.218, 9.761], [7.188, 3.207, 7.201], [5.518, 9.542, 6.171], [3.161, 2.211, 20.491], [10.16, 0.741, 21.884], [1.423, 7.491, 17.192], [6.656, 2.211, 20.495], [4.905, 4.698, 22.26], [4.911, 7.14, 22.311], [4.918, 8.809, 18.532], [4.912, 9.948, 22.257], [1.584, 0.833, 18.177], [3.439, 6.668, 17.464], [7.097, 3.877, 16.409], [3.186, 10.051, 18.218], [2.916, 1.51, 15.602], [10.112, 4.821, 18.234], [10.157, 4.739, 20.303], [10.155, 7.462, 20.498], [10.165, 9.99, 20.299], [6.369, 6.431, 16.893], [1.413, 9.945, 22.254], [4.838, 7.822, 16.385], [3.158, 4.74, 20.305], [3.058, 4.876, 18.212], [10.158, 2.214, 20.497], [6.766, 4.818, 18.112], [1.428, 8.826, 18.727], [3.158, 7.46, 20.501], [8.406, 4.698, 22.259], [8.425, 6.07, 18.399], [6.663, 7.458, 20.492], [1.402, 2.314, 16.802], [8.356, 7.55, 16.999], [8.626, 2.395, 14.653], [1.412, 1.887, 22.307], [3.161, 0.741, 21.882], [4.919, 0.922, 15.533], [8.404, 7.143, 22.318], [6.818, 8.85, 16.567], [4.315, 6.424, 15.027], [8.39, 3.518, 18.637], [3.164, 9.985, 20.3], [6.659, 5.992, 21.888], [8.407, 3.328, 20.786], [4.724, 0.703, 17.645], [1.293, 6.02, 18.559], [10.206, 8.704, 16.853], [8.439, 0.823, 18.199], [6.657, 0.743, 21.886], [8.408, 8.578, 20.783], [4.593, 0.464, 10.764], [1.406, 4.695, 22.259], [8.412, 9.951, 22.251], [4.895, 4.029, 18.554], [8.419, 2.314, 16.651], [1.408, 8.576, 20.783], [8.363, 8.84, 18.625], [4.719, 9.57, 15.136], [2.57, 4.228, 16.324], [4.906, 1.892, 22.313], [4.907, 3.331, 20.786], [4.911, 8.576, 20.784], [1.402, 7.137, 22.313], [6.659, 9.988, 20.302], [10.154, 5.991, 21.889], [6.688, 10.219, 18.027], [1.488, 3.464, 18.613], [1.409, 3.329, 20.783], [3.155, 5.99, 21.89], [9.029, 7.282, 14.887], [8.406, 1.891, 22.313], [6.66, 4.736, 20.304], [10.192, 10.254, 18.097], [-0.196, 1.011, 16.395], [2.854, 0.218, 11.241], [7.159, 5.006, 13.62], [5.099, 5.141, 12.058], [2.86, 5.407, 14.986], [2.816, 8.921, 16.567], [8.606, 3.959, 13.899], [10.211, 3.496, 16.743], [6.13, 5.295, 15.229], [9.69, 0.804, 14.432], [10.164, 6.197, 16.699], [2.805, 1.883, 13.68], [8.652, 8.57, 13.644], [2.767, 9.764, 14.701], [3.006, 4.343, 13.57]]}, "run_times": ["melt and quench of 2 cells with the learned potential PET-MAD, 64 runs (158 atoms): 1,994 to 8,509 s each on 4 vCPUs (AMD EPYC, Intel Xeon).", "r²SCAN relaxation, 126 runs (158 atoms): 89 to 1,089 s each on 16 vCPUs (AMD EPYC, Intel Xeon).", "HSE06 single point, 4 runs (158 atoms): 384 to 628 s each on 16 vCPUs (AMD EPYC, Intel Xeon)."]}